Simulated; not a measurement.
{"series": "Wet etching by H₂SO₄, with 3 further water molecules: Si–NHSiH₃, with OH or F on the centre", "what_changes": "the number of F groups on the centre", "about": "These values are gathered from the members' own records, and the series may have further members that aren't given here. A pair of members is compared in the methods that have both. The methods disagree on it if two put it in opposite orders, each by more than any stated margin, and it's otherwise too close to tell if one is within that margin. Signs are counted likewise. A percentage is null where the mean size is within the margin. Agreement between methods doesn't show that they're right.", "quantities": [{"quantity": "the free-energy barrier at 25 °C, in kJ/mol, as the largest rise from the separate reactants, their complex or an intermediate", "methods_and_checks": ["Each cluster is a free molecule, whose name gives the bond that breaks after a dash, or as atoms 1 and 2 of its SMILES, and one step's rate isn't a film's etch rate. The functionals' values are def2-TZVPD single points by PySCF 2.15.1, in SMD water unless another continuum is named, on B3LYP-D4's structures, which a learned potential proposed, and with B3LYP-D4's vibrations. Any CCSD(T) is Psi4 1.11's DLPNO, with MP2's correction to the basis limit and ωB97M-V's solvation. The separate reactants are the cluster alone, and the etchant with its waters, each at 1 mol/L but for water, which is pure. Every method's barrier is along the path whose top is the lowest found by ωB97M-V, though it may start from a minimum beside that path, and every method's highest free energy is on that same path, which needn't be the lowest by the other methods. These calculations missed their check against measurements. ωB97M-V's barriers are 13 kJ/mol (17%) off on average for molecules in water, and order 49 of 53 clearly different pairs rightly, but its differences are about as far off as the measured ones are large. Against films' etch rates it's 27 kJ/mol (30%) off for Si, Ge and their compounds, and 44 (54%) too low for metals' oxides. It orders only 24 of 35 clear pairs of films rightly, and wrongly makes nitride faster than silica in dilute HF, and Ge slower than Si in H₂O₂.", "The etchant's parts start together, and the cost of bringing them together from a dilute bath is left out."], "members": [{"member": "Si(OH)₃–NHSiH₃", "note": "Associative. Its zero leaves out the coming together of HSO₄⁻ and H₃O⁺ from a dilute bath, whose free energy is +21 kJ/mol by ωB97M-V at 1 mol/L, from three waters round each.", "ωB97M-V": 29.0, "PBE0-D3(BJ)": 29.0, "r²SCAN-D4": 25.9, "LC-ωPBE-D3(BJ)": 29.6, "ωB97M-V in C-PCM": 29.7}, {"member": "SiF₃–NHSiH₃", "note": "Associative. Its zero leaves out the coming together of HSO₄⁻ and H₃O⁺ from a dilute bath, whose free energy is +21 kJ/mol by ωB97M-V at 1 mol/L, from three waters round each. Its record lists a doubt.", "PBE0-D3(BJ)": 49.9, "r²SCAN-D4": 50.3, "LC-ωPBE-D3(BJ)": 62.0, "ωB97M-V in C-PCM": 57.1}]}, {"quantity": "the path's highest free energy above the separate reactants at 25 °C, in kJ/mol", "methods_and_checks": ["Each cluster is a free molecule, whose name gives the bond that breaks after a dash, or as atoms 1 and 2 of its SMILES, and one step's rate isn't a film's etch rate. The functionals' values are def2-TZVPD single points by PySCF 2.15.1, in SMD water unless another continuum is named, on B3LYP-D4's structures, which a learned potential proposed, and with B3LYP-D4's vibrations. Any CCSD(T) is Psi4 1.11's DLPNO, with MP2's correction to the basis limit and ωB97M-V's solvation. The separate reactants are the cluster alone, and the etchant with its waters, each at 1 mol/L but for water, which is pure. Every method's barrier is along the path whose top is the lowest found by ωB97M-V, though it may start from a minimum beside that path, and every method's highest free energy is on that same path, which needn't be the lowest by the other methods. These calculations missed their check against measurements. ωB97M-V's barriers are 13 kJ/mol (17%) off on average for molecules in water, and order 49 of 53 clearly different pairs rightly, but its differences are about as far off as the measured ones are large. Against films' etch rates it's 27 kJ/mol (30%) off for Si, Ge and their compounds, and 44 (54%) too low for metals' oxides. It orders only 24 of 35 clear pairs of films rightly, and wrongly makes nitride faster than silica in dilute HF, and Ge slower than Si in H₂O₂.", "The etchant's parts start together, and the cost of bringing them together from a dilute bath is left out."], "members": [{"member": "Si(OH)₃–NHSiH₃", "ωB97M-V": 29.0, "PBE0-D3(BJ)": 28.8, "r²SCAN-D4": 25.9, "LC-ωPBE-D3(BJ)": 29.6, "ωB97M-V in C-PCM": 23.0}, {"member": "SiF₃–NHSiH₃", "ωB97M-V": 40.6, "PBE0-D3(BJ)": 43.8, "r²SCAN-D4": 40.0, "LC-ωPBE-D3(BJ)": 43.9, "ωB97M-V in C-PCM": 41.2}], "agreement": {"margin": 4.0, "all methods": {"on_each_member's_sign": {"agree": 2, "disagree": 0}, "on_each_pair's_order": {"agree": 1, "disagree": 0}}, "PBE0-D3(BJ) against ωB97M-V": {"on_each_member's_sign": {"agree": 2, "disagree": 0}, "on_each_pair's_order": {"agree": 1, "disagree": 0}, "mean_difference": 1.5, "mean_absolute_difference_as_percent_of_the_mean_size": 4.9, "mean_absolute_difference_in_changes_between_members_as_percent_of_their_mean_size": 29.3}, "r²SCAN-D4 against ωB97M-V": {"on_each_member's_sign": {"agree": 2, "disagree": 0}, "on_each_pair's_order": {"agree": 1, "disagree": 0}, "mean_difference": -1.85, "mean_absolute_difference_as_percent_of_the_mean_size": 5.3, "mean_absolute_difference_in_changes_between_members_as_percent_of_their_mean_size": 21.6}, "LC-ωPBE-D3(BJ) against ωB97M-V": {"on_each_member's_sign": {"agree": 2, "disagree": 0}, "on_each_pair's_order": {"agree": 1, "disagree": 0}, "mean_difference": 1.95, "mean_absolute_difference_as_percent_of_the_mean_size": 5.6, "mean_absolute_difference_in_changes_between_members_as_percent_of_their_mean_size": 23.3}, "ωB97M-V in C-PCM against ωB97M-V": {"on_each_member's_sign": {"agree": 2, "disagree": 0}, "on_each_pair's_order": {"agree": 1, "disagree": 0}, "mean_difference": -2.7, "mean_absolute_difference_as_percent_of_the_mean_size": 9.5, "mean_absolute_difference_in_changes_between_members_as_percent_of_their_mean_size": 56.9}}}, {"quantity": "the free energy of the whole reaction with the neutral reagent, between separate molecules with no explicit water at 25 °C, in kJ/mol", "methods_and_checks": ["Each cluster is a free molecule, whose name gives the bond that breaks after a dash, or as atoms 1 and 2 of its SMILES, and one step's rate isn't a film's etch rate. The functionals' values are def2-TZVPD single points by PySCF 2.15.1, in SMD water unless another continuum is named, on B3LYP-D4's structures, which a learned potential proposed, and with B3LYP-D4's vibrations. Any CCSD(T) is Psi4 1.11's DLPNO, with MP2's correction to the basis limit and ωB97M-V's solvation. The separate reactants are the cluster alone, and the etchant with its waters, each at 1 mol/L but for water, which is pure.", "Against eight measured equilibria, ωB97M-V's net reactions are 28 kJ/mol (109%) too favourable for the four in which HF replaces a borate's OH, and 6 (47%) off on average for the rest."], "members": [{"member": "Si(OH)₃–NHSiH₃", "ωB97M-V": -23.0, "PBE0-D3(BJ)": -20.9, "r²SCAN-D4": -25.3, "LC-ωPBE-D3(BJ)": -20.6, "CCSD(T)": -23.3, "ωB97M-V in C-PCM": -27.2}, {"member": "SiF₃–NHSiH₃", "ωB97M-V": 19.2, "PBE0-D3(BJ)": 21.3, "r²SCAN-D4": 14.8, "LC-ωPBE-D3(BJ)": 22.8, "CCSD(T)": 17.5, "ωB97M-V in C-PCM": 12.2}], "agreement": {"margin": 4.0, "all methods": {"on_each_member's_sign": {"agree": 2, "disagree": 0}, "on_each_pair's_order": {"agree": 1, "disagree": 0}}, "PBE0-D3(BJ) against ωB97M-V": {"on_each_member's_sign": {"agree": 2, "disagree": 0}, "on_each_pair's_order": {"agree": 1, "disagree": 0}, "mean_difference": 2.1, "mean_absolute_difference_as_percent_of_the_mean_size": 10.0, "mean_absolute_difference_in_changes_between_members_as_percent_of_their_mean_size": 0.0}, "r²SCAN-D4 against ωB97M-V": {"on_each_member's_sign": {"agree": 2, "disagree": 0}, "on_each_pair's_order": {"agree": 1, "disagree": 0}, "mean_difference": -3.35, "mean_absolute_difference_as_percent_of_the_mean_size": 15.9, "mean_absolute_difference_in_changes_between_members_as_percent_of_their_mean_size": 5.0}, "LC-ωPBE-D3(BJ) against ωB97M-V": {"on_each_member's_sign": {"agree": 2, "disagree": 0}, "on_each_pair's_order": {"agree": 1, "disagree": 0}, "mean_difference": 3.0, "mean_absolute_difference_as_percent_of_the_mean_size": 14.2, "mean_absolute_difference_in_changes_between_members_as_percent_of_their_mean_size": 2.8}, "CCSD(T) against ωB97M-V": {"on_each_member's_sign": {"agree": 2, "disagree": 0}, "on_each_pair's_order": {"agree": 1, "disagree": 0}, "mean_difference": -1.0, "mean_absolute_difference_as_percent_of_the_mean_size": 4.7, "mean_absolute_difference_in_changes_between_members_as_percent_of_their_mean_size": 3.3}, "ωB97M-V in C-PCM against ωB97M-V": {"on_each_member's_sign": {"agree": 2, "disagree": 0}, "on_each_pair's_order": {"agree": 1, "disagree": 0}, "mean_difference": -5.6, "mean_absolute_difference_as_percent_of_the_mean_size": 26.5, "mean_absolute_difference_in_changes_between_members_as_percent_of_their_mean_size": 6.6}}}]}